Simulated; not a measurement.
{"formula": "Na3CoMn3S8", "space_group": "R-3m", "property": "plasma frequency and Fermi velocity", "method": {"name": "r²SCAN", "program": "The DFT code and BoltzTraP2 26.3.1", "known_error": "In our tests on 28 metals, its plasma frequencies missed the measured ones by 13% in the median and were mostly too high, most of all in the magnets Fe and FeSn, at 1.7 and 2.6 times the measured."}, "notes": ["BoltzTraP2 interpolated the bands from 553 irreducible k-points. The sums over the Fermi surface are at 300 K, without spin–orbit coupling, averaged over magnetic domains. The plasma frequency is Drude's, unscreened. All electrons are taken to have one mean free path λ, which isn't calculated. Correlations that make electrons heavier are left out.", "These are the figures of the magnetic order that is given, and can change much with that order.", "The remaining notes are on the crystal's structure and ground state.", "Without a U, r²SCAN can turn an insulating sulfide or selenide with moments into a metal, as r²SCAN did GaV₄S₈ in our tests, though most such metals had no gap in HSE06 either.", "r²SCAN can give a metal moments that are too large, or that the real one lacks, and can choose the wrong order."], "caution": "The crystal's structure or ground state is in some doubt; see the notes after the results.", "structure": {"cell": {"a": 6.967, "c": 19.944}, "sites": [["Na", "9d", 0.5, 0, 0.5], ["Co", "3a", 0, 0, 0], ["Mn", "9e", 0.5, 0, 0], ["S", "6c", 0, 0, 0.2659], ["S", "18h", 0.1594, 0.8406, 0.0636]], "relaxed_in": "r²SCAN", "starting_structure": "a calculated one from the Alexandria database"}, "values": {"plasma_frequency_eV": 1.9, "rms_fermi_velocity_1e5_m_per_s": 2.78, "resistivity_times_mean_free_path_1e-16_ohm_m2": 41.3, "lowest_plasma_frequency_eV": 0.91, "highest_plasma_frequency_eV": 2.24, "resistivity_times_mean_free_path_along_best_axis_1e-16_ohm_m2": 30.5, "resistivity_times_mean_free_path_along_worst_axis_1e-16_ohm_m2": 143, "spin_polarisation_of_current_percent": 31}, "ground_state": {"method": "r²SCAN", "program": "dft", "energy_above_hull_meV_per_atom": 41, "magnetic_order": "ferrimagnetic"}, "notes_on_the_results": {"notes": ["The plasma frequency is 2.24 eV in the ab plane and 0.91 along c, with a root mean square of 1.90.", "The resistivity times λ is 30.5 × 10⁻¹⁶ Ω m² in the ab plane and 143 along c, with a harmonic mean of 41.3.", "The mean plasma frequency is 1.54 eV for the majority spin and 1.12 eV for the minority spin, which add in squares. In these sums the two spins have 0.22 and 0.11 states per eV and atom, with root-mean-square velocities of 2.78 and 2.78 × 10⁵ m/s. With one relaxation time, the current's spin polarisation is 31%, in favour of the majority spin.", "The remaining notes are on the crystal's structure and ground state.", "In its magnetic order, a distortion strains the crystal by up to 0.8% and shifts atoms by up to 0.04 Å, which is averaged out in the structure that is given."]}, "run_times": {"this_property": ["r²SCAN single point with band energies, 5 runs (15 atoms, 400 k-points, spin-polarised): from 67 s (bands at 86 k-points) to 3.1 min (bands at 553 k-points) on 16 vCPUs (Intel Xeon), summing to 9.9 min.", "BoltzTraP2, band interpolation and Boltzmann transport, 3 runs (15 atoms, 6 bands): from 4 s (86 irreducible k-points) to 5 s (553 irreducible k-points) on 4 vCPUs (AMD EPYC), summing to 13 s.", "Together these used 2.6 vCPU-hours."]}}